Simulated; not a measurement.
{"step": "Al(N(CH3)2)2(iPr-amd)* → Al(N(CH3)2)(iPr-amd)* + N(CH3)2*", "abbreviations": {"iPr-amd": "N,N'-diisopropylacetamidinate, C8H17N2"}, "face": "NiAl(110)", "about": "Part of a network of reactions for the thermal atomic layer deposition of NiAl on itself. The slab was cut from the crystal at rev-vdW-DF2's lattice (a = 2.881 Å), and is 6.2 Å thick, with its lowest 50% of atoms held and Al and Ni outermost. In rev-vdW-DF2 it had the lowest surface energy of 8 endings of 5 low-index faces that aren't polar, each in its smallest cell, at chemical potentials midway between those of the film's equilibria with its two neighbouring solids. In rev-vdW-DF2's tests of this slab with Cl, CO and an adatom, a finer k-mesh than the energies' moved an energy of adsorption by up to 0.02 eV (1.2%), a wider cell (where the site was the same) by 0.01 eV (1.1%), and more held layers by 0.04 eV (2.9%), where the percentages are of those energies' mean size.", "method": "Plane-wave PAW DFT in our DFT code. rev-vdW-DF2 made the structures and vibrations, from starts that learned potentials proposed, and r²SCAN+rVV10, optB88-vdW and RPBE are single points on those structures. optB88-vdW is close kin to rev-vdW-DF2, so their agreement shows little, and RPBE has no dispersion, so it binds large fragments too weakly. A star marks what is adsorbed. Each fragment is alone in its cell on a clean face, where a film that grows is crowded and rough. Energies are electronic, with no zero-point energy unless they say so. The slab is Al56Ni56, with its lowest 56 atoms held, in a cell of 1.64 nm² by 27.5 Å, with a dipole correction. Its k-mesh is 2×2 shifted for structures and 3×3 for energies, which are extrapolated from a Gaussian smearing of 0.2 eV. Each energy had a search for lower electronic states. rev-vdW-DF2's also tested for a magnet, and the other methods have spin only where it found one. Wavenumbers are with the slab held still, so by the reduced mass the stretch of a bond to one of its atoms is too low, by up to about half where that atom is much the lighter. Reactants and products are each at their lowest found, and apart, from runs that aren't among those timed here. Free molecules and solids were relaxed in rev-vdW-DF2 too, in cells and meshes of their own, and each method has one cutoff for them and the slab. Atoms count as bonded within 1.22 times the sum of their covalent radii plus 0.1 Å, and hollows of different stacking aren't told apart.", "search": "The learned potential PET-MAD began 18 scans and 40 guesses with the bonds half made, and refined the lowest, which it also tried at 24 other places. Another learned potential climbed from 32 copies of the lowest tops. DFT tried 3 of the lowest paths, and a lower one may exist. Moves between sites and conformers are taken to be faster than the step. One calculator jumped between all these structures, which is the likely cause of any warning on its trajectory's energy.", "known_errors": ["Against 15 barriers of small molecules on Ru, Rh, Ir and NiAl, derived from measurements (three are those of functionals that match molecular beams, one of them RPBE), the mean absolute error was 0.41 eV (46% of the mean size) in rev-vdW-DF2, 0.50 (55%) in r²SCAN+rVV10, 0.35 (39%) in optB88-vdW and 0.16 (18%) in RPBE. On average rev-vdW-DF2 put the 7 from the gas 0.56 eV (77%) too low, the 5 splittings on the surface 0.29 eV (31%) too low and the 3 recombinations 0.28 eV (22%) too high. In rev-vdW-DF2, 29 differences between them of over 0.2 eV (0.87 on average) were 58% off, and 86% had the right sign. So rev-vdW-DF2 missed our pass mark (0.2 eV and 25%, with differences under 50% off and 85% right in sign). RPBE met it. Trends between faces are barely tested. No measured case had a halogen, a precursor or a large ligand, or was on Mo or a silicide.", "In all 26 whole reactions that were checked against tabulated enthalpies (of metal halides, carbonyls and RuO₄), all four methods put the way from the gaseous precursor to the film too far uphill, by a mean 1.6 to 1.9 eV a molecule (47% to 57% of the mean size). Their spread doesn't show this error, and how it's shared among the steps is unknown.", "A random 162 steps were searched again on PET-MAD alone, about three times as hard and from another seed. In rev-vdW-DF2 its top was over 0.1 eV lower (about 14% of a typical barrier) in 24, and that much higher in 11. Only 10 of the lower ones were converged saddles that lead to the products, and those were at most 0.5 eV lower.", "As a test of the program alone, VASP made r²SCAN+rVV10 single points on the same structures for 1099 steps of smaller fragments without spin. Its barriers differed from our DFT code's by a mean 0.004 eV (0.6% of their mean size), and by at most 0.03."], "outcome": "The top is a saddle that was converged on DFT's forces, with a negative curvature along its mode. DFT relaxations from its two sides gave the structures before and after it. Those could stop at 0.05 eV/Å, so either may be a shelf and no true minimum.", "top_above_the_reactants_eV": {"rev-vdW-DF2": 0.31, "r²SCAN+rVV10": 0.32, "optB88-vdW": 0.31, "RPBE": 0.41, "range": "0.10 eV, 30% of their mean size (0.01 eV without RPBE)"}, "top_above_the_free_molecule_eV": {"rev-vdW-DF2": -1.68, "r²SCAN+rVV10": -1.85, "optB88-vdW": -1.85, "RPBE": 0.81, "range": "2.66 eV, 172% of their mean size (0.17 eV without RPBE)", "signs": "differ, but only by RPBE's"}, "reaction_energy_eV": {"rev-vdW-DF2": -0.27, "r²SCAN+rVV10": -0.29, "optB88-vdW": -0.23, "RPBE": -0.41, "range": "0.18 eV, 60% of their mean size (0.06 eV without RPBE)", "signs": "agree"}, "rates": {"about": "By transition-state theory, at kT/h over the highest in free energy of the top and the two sides, with no tunnelling, diffusion or count of equivalent paths. Where two fragments meet, a constant is per site, and is to be multiplied by both coverages. The adsorbate's atoms vibrate harmonically on a rigid slab, with imaginary modes and those under 50 cm⁻¹ raised to that, which understates the entropy of what is loosely bound.", "°C": [200, 300, 400], "forward": {"rev-vdW-DF2_zero_point_change_to_the_top_eV": -0.01, "rev-vdW-DF2_prefactor_over_the_top_at_300_°C_per_s": "1.5e+12", "log10_rate_constant_per_s": {"rev-vdW-DF2": [9.0, 9.5, 9.9], "r²SCAN+rVV10": [8.9, 9.5, 9.9], "optB88-vdW": [9.0, 9.5, 9.9], "RPBE": [8.0, 8.7, 9.2], "range": [1.0, 0.8, 0.7], "range_without_RPBE": [0.1, 0.0, 0.0]}}, "backward": {"rev-vdW-DF2_zero_point_change_to_the_top_eV": 0.04, "rev-vdW-DF2_prefactor_over_the_top_at_300_°C_per_s": "2.3e+11", "log10_rate_constant_per_s": {"rev-vdW-DF2": [4.8, 5.9, 6.7], "r²SCAN+rVV10": [4.4, 5.6, 6.4], "optB88-vdW": [5.2, 6.3, 7.0], "RPBE": [2.4, 3.9, 5.0], "range": [2.8, 2.4, 2.0], "range_without_RPBE": [0.8, 0.7, 0.6]}}, "from_the_gas": {"about": "Of an ideal gas that is trapped at every collision, and then either leaves or takes this step, on 15 sites a nm².", "collisions_per_site_and_s_at_10_Pa": [5000.0, 4600.0, 4200.0], "log10_chance_per_collision": {"rev-vdW-DF2": [0.0, 0.0, 0.0], "r²SCAN+rVV10": [0.0, 0.0, 0.0], "optB88-vdW": [0.0, 0.0, 0.0], "RPBE": [-19.9, -18.2, -17.0], "range": [19.9, 18.2, 17.0], "range_without_RPBE": [0.0, 0.0, 0.0]}}}, "in_rev-vdW-DF2": {"apart": {"Al(N(CH3)2)2(iPr-amd)*": "Al to 2 Al and 1 Ni; N to 1 Al (×2)", "Al(N(CH3)2)(iPr-amd)*": "Al to 2 Al and 1 Ni; N to 1 Al", "N(CH3)2*": "N to 2 Al"}, "along_the_path": {"before": {"eV_against_the_top_on_the_structures_mesh": -0.05, "parting_Al1–N33_Å": 2.2, "bonded": "Al to 1 Ni; N to 1 Al (×2)"}, "top": {"eV_against_the_top_on_the_structures_mesh": 0.0, "parting_Al1–N33_Å": 2.66, "bonded": "Al to 1 Al and 1 Ni; N to 1 Al (×2)"}, "after": {"eV_against_the_top_on_the_structures_mesh": -0.39, "parting_Al1–N33_Å": 4.19, "bonded": "Al to 1 Al and 1 Ni; N to 1 Al and 1 Ni; N to 1 Al"}}, "at_the_top": {"bonds_to_the_slab_Å": {"Al1–Ni(s)": [2.43], "Al1–Al(s)": [3.06], "N33–Al(s)": [1.92], "N42–Al(s)": [2.0]}, "own_bonds_Å": {"Al1–C6": 2.38, "C2–C6": 1.5, "Al1–N7": 1.98, "C6–N7": 1.34, "N7–C8": 1.46, "C8–C10": 1.54, "C8–C14": 1.53, "Al1–N18": 1.95, "C6–N18": 1.34, "N18–C19": 1.47, "C19–C21": 1.53, "C19–C25": 1.54, "C29–N33": 1.46, "N33–C34": 1.46, "Al1–N42": 2.07, "C38–N42": 1.47, "N42–C43": 1.48}, "bader_charge_e": -0.39, "bader_charges_e": {"Al1": 2.14, "C2": 0.02, "C6": 0.97, "N7": -1.31, "C8": 0.38, "C10": 0.02, "C14": 0.03, "N18": -1.34, "C19": 0.37, "C21": 0.02, "C25": 0.02, "C29": 0.32, "N33": -1.34, "C34": 0.31, "C38": 0.28, "N42": -1.45, "C43": 0.3}, "work_function_eV": {"clean": 4.87, "with_it": 3.62}, "d_band_centre_of_the_bonded_atoms_when_clean_eV": -1.54, "largest_move_of_a_slab_atom_Å": 0.33, "wavenumbers_cm-1": "71i 35 41 56 66 83 93 100 112 120 127 140 169 175 190 194 199 207 215 228 230 235 246 248 258 262 277 284 298 318 319 328 334 345 362 387 391 418 433 439 463 484 492 504 554 579 674 790 817 861 885 895 899 908 918 922 929 997 1011 1023 1027 1061 1063 1069 1094 1101 1105 1111 1113 1118 1132 1140 1153 1200 1201 1218 1294 1301 1307 1336 1342 1347 1352 1364 1367 1372 1373 1395 1401 1404 1405 1411 1420 1425 1428 1429 1431 1432 1435 1438 1442 1445 1449 1450 1454 1458 1461 1463 1495 2839 2845 2855 2856 2865 2885 2893 2913 2933 2936 2942 2950 2950 2957 2964 2964 2982 2989 3001 3004 3011 3011 3015 3021 3022 3035 3040 3041 3062", "structure_Å": "Al1 0.00 0.00 2.26; C2 -1.00 -0.78 5.93; H3 -1.36 0.15 6.40; H4 -1.81 -1.51 5.93; H5 -0.18 -1.17 6.55; C6 -0.53 -0.50 4.53; N7 -0.03 0.67 4.12; C8 0.11 1.85 4.98; H9 -0.88 2.08 5.44; C10 1.12 1.67 6.12; H11 1.16 2.59 6.73; H12 0.86 0.84 6.79; H13 2.12 1.49 5.72; C14 0.51 3.07 4.14; H15 -0.12 3.18 3.25; H16 0.43 3.99 4.73; H17 1.56 2.98 3.80; N18 -0.62 -1.37 3.51; C19 -0.88 -2.81 3.59; H20 -0.51 -3.20 2.62; C21 -2.37 -3.18 3.65; H22 -2.92 -2.83 2.76; H23 -2.47 -4.28 3.69; H24 -2.87 -2.77 4.54; C25 -0.10 -3.55 4.68; H26 -0.11 -4.63 4.45; H27 -0.55 -3.43 5.67; H28 0.95 -3.23 4.73; C29 -3.32 0.10 2.93; H30 -3.06 0.02 4.00; H31 -3.24 -0.90 2.47; H32 -4.39 0.42 2.88; N33 -2.45 1.05 2.25; C34 -2.64 2.35 2.89; H35 -2.37 2.31 3.96; H36 -3.69 2.68 2.82; H37 -2.03 3.13 2.39; C38 2.83 0.66 2.79; H39 2.67 0.74 3.87; H40 2.56 1.62 2.31; H41 3.91 0.49 2.61; N42 2.02 -0.43 2.23; C43 2.40 -1.66 2.96; H44 3.48 -1.87 2.84; H45 2.18 -1.54 4.03; H46 1.85 -2.53 2.57; Al(s) 2.22 -0.61 0.25; Ni(s) -0.15 0.22 -0.15; Al(s) -2.47 1.04 0.33"}}, "notes": ["Whatever has over nine atoms other than H is in a wider cell than the rest. Each energy is taken against its own cell's clean slab.", "In RPBE the reactant lies above the free molecule at this structure, so that method's rates here mean little.", "No barrier was sought between the gas and its adsorbed state."], "run_times": ["a search for a fragment's poses with the learned potential PET-MAD (158 atoms): 1,815 s on 16 vCPUs (AMD EPYC).", "a search for a step's saddles with the learned potential PET-MAD (158 atoms): 2,887 s on 16 vCPUs (AMD EPYC).", "rev-vdW-DF2 search for a saddle and its ends in our DFT code, with the learned potential PET-MAD choosing the steps, 2 runs (158 atoms): 855 to 949 s each on 16 vCPUs (AMD EPYC, Intel Xeon).", "rev-vdW-DF2 relaxation of a slab in our DFT code (112 atoms): 39 s on 16 vCPUs (AMD EPYC).", "rev-vdW-DF2 single point on a slab in our DFT code, with a search for lower electronic states, 2 runs (112 atoms): 33 to 406 s each on 16 vCPUs (AMD EPYC).", "r²SCAN+rVV10 single point on a slab in our DFT code, with a search for lower electronic states, 2 runs (112 to 158 atoms): 213 to 286 s each on 16 vCPUs (AMD EPYC).", "optB88-vdW single point on a slab in our DFT code, with a search for lower electronic states, 2 runs (112 to 158 atoms): 73 to 95 s each on 16 vCPUs (AMD EPYC).", "RPBE single point on a slab in our DFT code, with a search for lower electronic states, 2 runs (112 to 158 atoms): 48 to 212 s each on 16 vCPUs (AMD EPYC, Intel Xeon).", "searches for saddles and their ends with a learned potential, and not DFT (158 atoms): 24 s on one shared H100.", "a run of our DFT code that needed more memory (158 atoms): 2,466 s on 16 vCPUs (Intel Xeon).", "rev-vdW-DF2 single point on a slab in our DFT code, with a search for lower electronic states (158 atoms): 329 s on 32 vCPUs (Intel Xeon).", "rev-vdW-DF2 force constants of an adsorbate by finite differences in our DFT code, 8 runs (158 atoms): 985 to 4,642 s each on 16 vCPUs (AMD EPYC, Intel Xeon)."]}